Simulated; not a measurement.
{"formula": "Hf2ZrC3", "space_group": "P-3m1", "property": "optical response and colour of a metal", "method": {"name": "r²SCAN", "program": "dft", "known_error": "In our tests on 21 metals, its reflectance near 633 nm missed the measured one by 4 percentage points in the median, but by 19 to 28 in copper, TiN and AuAl₂, and in an earlier test by 38 in VN."}, "notes": ["The spectrum is that of independent particles, without local fields or spin–orbit coupling. The free electrons' damping isn't calculated, but taken as 0.1 eV. The transitions between bands are smeared by 0.1 eV, and their lifetimes, which would smooth peaks and dips, are left out.", "A reflectance is a flat surface's at normal incidence, and the colour is that of its mirror reflection in daylight. They and ε are means over polarisations. The film is free-standing and has that mean ε, and the sunlight is AM1.5G. The sphere is far smaller than the wavelength, and a value for a range is a mean over photon energy.", "The lowest plasmon is taken as the first energy at which ε₁ rises through zero with an ε₂ under 2, or under 5 if that zero is sharp. The strongest peak of energy loss can lie far higher. Over 8 eV ε₁ often grazes zero, so the plasmon can be many eV wide, and another zero could have counted. Its energy hasn't been tested against measurement."], "values": {"unscreened_plasma_energy_of_free_electrons_eV": 3.53, "polarisation_of_plasmon_and_onset": "none, as they are those of the mean ε", "lowest_plasmon_eV": 16.35, "interband_onset_eV": null, "reflectance_percent": {"450 nm": 39, "550 nm": 43, "633 nm": 46, "650 nm": 46}, "permittivity_at_633_nm": {"ε1": 3.1, "ε2": 15}, "interband_ε2": {"0.5 eV": 28, "0.75 eV": 31, "1 eV": 25, "1.25 eV": 20, "1.5 eV": 17, "2 eV": 14, "3 eV": 10, "5 eV": 9.3}, "colour_CIELAB": {"L*": 71, "a*": 1, "b*": 4, "C*": 4}, "sunlight_absorbed_by_an_opaque_piece_percent": 52, "daylight_through_a_10_nm_film_percent": 33, "width_of_hyperbolic_range_eV": 0.0, "absorption_of_a_small_sphere_in_water_um2_per_um3": {"400 to 700 nm": 16, "700 to 1350 nm": 6.7}, "mean_interband_ε2_from_800_to_2500_nm": 24}, "structure": {"cell": {"a": 3.298, "c": 8.08}, "sites": [["Hf", "2d", "1/3", "2/3", 0.3346], ["Zr", "1a", 0, 0, 0], ["C", "1b", 0, 0, 0.5], ["C", "2d", "1/3", "2/3", 0.8301]], "relaxed_in": "r²SCAN", "starting_structure": "a calculated one from the Open Quantum Materials Database"}, "ground_state": {"method": "r²SCAN", "program": "dft", "energy_above_hull_meV_per_atom": 3, "magnetic_order": "none"}, "notes_on_the_results": {"notes": ["The mean ε₁ first rises through zero at 0.70 eV, but with an ε₂ of 35 that is too damped to count as a plasmon. The lowest zero that is sharp, or has little loss, is the plasmon at 16.35 eV.", "Up to 8 eV, the mean ε₂ of the transitions between bands has a local peak of 31 at 0.7 eV. It is already over 1 at 0.3 eV, the lowest energy that is looked at, so no onset is given. A clear window, in which it stays under 1 just above the plasmon, is looked for only where the plasmon lies under 5 eV.", "The absorption of a small sphere of it in water has no strong, clear peak between 0.5 and 5 eV, but rises to 36 μm² per μm³ by 5 eV. The sphere's plasmon needs ε₁ near −3.5 and a small ε₂."]}, "run_times": {"this_property": ["r²SCAN single point with independent-particle optics (6 atoms, 882 k-points, 40 empty bands): 8.2 min on 4 vCPUs (AMD EPYC)."]}}